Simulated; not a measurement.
{"formula": "Cu2GeSe3", "space_group": "Imm2", "property": "effective masses", "method": {"name": "HSE06 with spin–orbit coupling and without phonons, as the bare bands' conductivity masses, averaged over each edge's carriers at 300 K", "program": "dft"}, "notes": ["Coordinates of k are in the reciprocal axes of the conventional cell.", "The remaining notes are on the crystal's structure and ground state.", "r²SCAN puts Cu's and Ag's filled d levels too high, so such a compound's gap is typically 0.6 to 1.1 eV too narrow, and can close."], "caution": "Some of these results are doubtful; see the notes after them.", "structure": {"cell": {"a": 3.986, "b": 11.728, "c": 5.537}, "sites": [["Cu", "4d", 0, 0.3327, 0], ["Ge", "2a", 0, 0, 0.0292], ["Se", "2b", 0, 0.5, 0.2548], ["Se", "4d", 0, 0.1698, 0.2629]], "relaxed_in": "r²SCAN", "starting_structure": "a calculated one from the Materials Project"}, "values": {"electron_mass_mₑ": 0.23, "electron_mass_in_the_lightest_direction_mₑ": 0.15, "electron_mass_in_the_heaviest_direction_mₑ": 0.3, "electron_density_of_states_mass_mₑ": 0.42, "effective_density_of_conduction_states_at_300_K_per_cm3": 6.8e+18, "hole_mass_mₑ": 0.37, "hole_mass_in_the_lightest_direction_mₑ": 0.17, "hole_mass_in_the_heaviest_direction_mₑ": 4.6, "hole_density_of_states_mass_mₑ": 0.56, "effective_density_of_valence_states_at_300_K_per_cm3": 1.1e+19}, "measured": ["Measured: hole mass 0.4 m_e."], "ground_state": {"method": "r²SCAN", "program": "dft", "energy_above_hull_meV_per_atom": 12, "magnetic_order": "none"}, "notes_on_the_results": {"notes": ["Electrons at 300 K, from the DFT code's levels in HSE06, with spin–orbit coupling. The sums are on a k-mesh of 100,096 points, which is filled where there are carriers. HSE06's levels were found at 360 distinct points, and give a gap of 0.08 eV. Of the electrons, 9% lie in one valley at Γ and 91% in two valleys near k = (0, 1, 0.29), at the same level.", "Over all their valleys, the conductivity mass is 0.15 mₑ along a, 0.30 along c and 0.30 along b, with a harmonic mean of 0.23. The density-of-states mass is 0.42 mₑ, and so the complexity factor is 2.5, which is that mass over the conductivity mass's harmonic mean in all three directions, both unrounded, to the power 3/2. Among the calculated states within 0.1 eV of the edge and the valleys within 0.2 eV, the next band lies at least 2.21 eV higher at the same wavevector.", "HSE06 can misplace one valley against another by 0.1 eV. The assured values, the least that are left with any one moved that far, though none beyond 0.2 eV is moved towards the edge, are 0.093 mₑ for the density-of-states mass and 0.6 for the complexity factor. With such a move either way, of the farther valleys too, or with none, the conductivity mass is estimated at 0.10 to 0.16 mₑ in whichever direction is then lightest, and 0.24 to 0.38 in the heaviest.", "The edge itself lies off its valley's centre, 0.02 eV nearer the gap, where the first two levels part. The distance to the next band is taken from their mean.", "The least direct gap is only 0.08 eV. Light masses often go nearly as that gap, and then share HSE06's error in it. Their mean at 300 K can be well above the mass at the edge itself.", "Holes at 300 K, from the DFT code's levels in HSE06, with spin–orbit coupling. The sums are on a k-mesh of 16,896 points, which is filled where there are carriers. HSE06's levels were found at 194 distinct points, and give a gap of 0.08 eV. The holes lie in one valley at Γ.", "Over all their valleys, the conductivity mass is 0.17 mₑ along a, 0.53 along c and 4.60 along b, with a harmonic mean of 0.37. The density-of-states mass is 0.56 mₑ, and so the complexity factor is 1.9, which is that mass over the conductivity mass's harmonic mean in all three directions, both unrounded, to the power 3/2. Among the calculated states within 0.1 eV of the edge, the next band lies at least 0.11 eV lower at the same wavevector.", "The edge itself lies off its valley's centre, 0.03 eV nearer the gap, where the first two levels part. The distance to the next band is taken from their mean."], "on_the_method": {"known_error": "We have no test on so narrow a gap, and in our tests on 15 crystals without moments and with gaps over 1 eV, HSE06's electron masses were typically 10% from the measured ones, while holes' are less sure."}}, "run_times": {"this_property": ["HSE06 single point with band energies, 4 runs (6 atoms, 135 k-points): from 48 s (bands at 4 k-points) to 95 s (bands at 11 k-points) on 16 vCPUs, summing to 5.0 min.", "HSE06 single point (6 atoms, 135 k-points): 52 s on 16 vCPUs (Intel Xeon).", "r²SCAN single point with band energies, 2 runs (6 atoms, 48 k-points, bands at 80 k-points): 15 to 17 s each on 4 vCPUs (AMD EPYC).", "HSE06+SOC single point with band energies, 50 runs (6 atoms, 48 k-points): from 87 s (bands at 1 k-point) to 15 min (bands at 14 k-points) on 16 vCPUs, summing to 5.2 h.", "Together these used 85 vCPU-hours."]}}